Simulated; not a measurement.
{"formula": "HfMoO4", "space_group": "C2/m", "property": "lattice thermal conductivity", "of": {"temperature_K": 300}, "method": {"name": "the phonons' Boltzmann equation with three-phonon, four-phonon and isotope scattering but none by spins, and wave-like tunnelling between branches, on forces from r²SCAN+U", "program": "The DFT code, phono3py 4.13 and FourPhonon 1.3, with our own scripts for the force constants", "known_error": "In our test of r²SCAN near 300 K on 44 crystals that are bonded in three dimensions, it lay typically 13% above single crystals' measured values and 50% above polycrystals', and one in ten was off by a factor of 2. None of those was a metal or a magnet, or held hydrogen."}, "notes": ["The crystal is taken as perfectly ordered, and any mixing of its elements on one kind of site, as in a solid solution, would usually lower the conductivity, and greatly if their masses differ widely.", "The conductivity is a mean over directions, for the perfect lattice as it is at 0 K, whether or not that survives to this temperature.", "The force constants were fitted to the forces in 118 randomly displaced supercells, with Born charges found by perturbation theory with PBEsol+U, on the crystal as relaxed in that, with a U of 4.38 eV on Mo.", "The strongest bonds set the cubic forces' share, which says little of a loosely held atom.", "The carriers' medians are weighted by the heat that each mode carries, and that of the free path needn't be the product of the other two. These medians follow whichever modes still carry the heat, so more scattering can raise them.", "The carriers' speed along a direction is only its part that way, and the figures that name no direction are of the mean.", "Branches are counted from the lowest at each wavevector.", "The phonons' mesh has 1,666 wavevectors, and a listed mode's share of the heat is that of all its equivalent wavevectors together. The modes nearest Γ also stand for the longer waves that the mesh misses, so their shares, and those of the lowest frequencies, depend on the mesh.", "Tunnelling between branches is in the conductivity, and is left out of the shares of the heat and of the medians.", "The grains' walls are taken to scatter every phonon. The values by axis within one grain have the bulk crystal's tunnelling.", "An element's sites are numbered in the order in which the structure lists them.", "The heat capacity and the diffusivity too are the vibrations' alone.", "Wavevectors q are in the reciprocal axes of the conventional cell.", "The values leave out spin–orbit coupling.", "The remaining notes are on the crystal's structure and ground state.", "The gap in r²SCAN+U may be too narrow, but a U on Mo or W can also open a gap in a crystal that is really a metal.", "r²SCAN+U can choose the wrong magnetic order, or give one to a crystal that really has none.", "With a U, an order of the d orbitals can distort a crystal far more than it really does."], "caution": "The crystal's structure or ground state is in some doubt; see the notes after the results.", "values": {"conductivity_W_per_m_K": 25, "conductivity_by_axis_W_per_m_K": {"a": 18, "b": 21, "c": 35}, "isotopically_pure_conductivity_W_per_m_K": 25, "conductivity_in_100_nm_grains_W_per_m_K": 14, "conductivity_by_axis_within_one_100_nm_grain_W_per_m_K": {"a": 9.3, "b": 12, "c": 21}, "frequency_below_which_heat_is_carried_in_100_nm_grains_cm-1": {"50%": 118, "90%": 286}, "percent_of_heat_by_the_lowest_three_branches_in_100_nm_grains": 63, "lattice_thermal_diffusivity_mm2_per_s": 9.5, "isochoric_heat_capacity_MJ_per_m3_K": 2.61, "heat_carriers": {"median_free_path_nm": 50, "median_speed_km_per_s": 3.4, "median_lifetime_ps": 13, "percent_of_heat_capacity_that_carries_half_the_heat": 2.0}, "heat_carriers_along_the_best_direction": {"median_speed_km_per_s": 3.3, "median_lifetime_ps": 9.3, "percent_of_heat_capacity_that_carries_half_the_heat": 1.8}, "heat_carriers_along_the_worst_direction": {"median_speed_km_per_s": 2.7, "median_lifetime_ps": 19, "percent_of_heat_capacity_that_carries_half_the_heat": 0.59}, "frequency_below_which_heat_is_carried_cm-1": {"50%": 83, "90%": 242}, "percent_of_heat_by_frequency_cm-1": {"0 to 50": 24, "50 to 100": 34, "100 to 150": 18, "150 to 200": 9, "200 to 250": 6, "250 to 300": 4, "over 300": 5}, "percent_of_heat_by_branch": {"1": 27, "2": 27, "3": 22, "4": 6, "5": 4, "6": 3, "7 to 18": 10}, "modes_that_carry_the_most_heat": [{"branch": 2, "at": "q = (1/7, 0, 0)", "equivalent_wavevectors": 2, "frequency_cm-1": 24, "speed_km_per_s": 3.3, "lifetime_ps": 400, "percent_of_heat": 2.3}, {"branch": 3, "at": "q = (0, 0, 1/17)", "equivalent_wavevectors": 2, "frequency_cm-1": 49, "speed_km_per_s": 8.0, "lifetime_ps": 79, "percent_of_heat": 2.2}, {"branch": 1, "at": "q = (0, 0, 1/17)", "equivalent_wavevectors": 2, "frequency_cm-1": 21, "speed_km_per_s": 3.5, "lifetime_ps": 390, "percent_of_heat": 2.1}, {"branch": 2, "at": "q = (0, 1/7, 0)", "equivalent_wavevectors": 2, "frequency_cm-1": 25, "speed_km_per_s": 3.4, "lifetime_ps": 320, "percent_of_heat": 2.0}, {"branch": 2, "at": "q = (0, 0, 1/17)", "equivalent_wavevectors": 2, "frequency_cm-1": 21, "speed_km_per_s": 3.5, "lifetime_ps": 310, "percent_of_heat": 1.6}, {"branch": 1, "at": "q = (1/7, 1/7, 0)", "equivalent_wavevectors": 4, "frequency_cm-1": 34, "speed_km_per_s": 3.2, "lifetime_ps": 160, "percent_of_heat": 1.5}, {"branch": 1, "at": "q = (0, 1/7, 1/17)", "equivalent_wavevectors": 4, "frequency_cm-1": 27, "speed_km_per_s": 3.0, "lifetime_ps": 180, "percent_of_heat": 1.4}, {"branch": 1, "at": "q = (1/7, 0, 0)", "equivalent_wavevectors": 2, "frequency_cm-1": 16, "speed_km_per_s": 2.3, "lifetime_ps": 490, "percent_of_heat": 1.4}], "heat_capacity_weighted_anharmonic_linewidth_percent_of_frequency": 1.3, "cubic_forces_at_classical_thermal_displacements_percent_of_harmonic": 14, "four_phonon_percent_of_heat_carrying_phonons_scattering": 4, "tunnelling_percent_of_conductivity": 1}, "structure": {"cell": {"a": 6.747, "b": 6.711, "c": 3.216, "beta": 91.38}, "sites": [["Hf", "2a", 0, 0, 0], ["Mo", "2d", 0, 0.5, 0.5], ["O", "4h", 0, 0.1975, 0.5], ["O", "4i", 0.3098, 0, 0.0119]], "relaxed_in": "r²SCAN+U (U = 2.7 eV on Mo)", "starting_structure": "a calculated one from the Alexandria database"}, "ground_state": {"method": "r²SCAN+U", "program": "dft", "energy_above_hull_meV_per_atom": 56, "magnetic_order": "antiferromagnetic"}, "notes_on_the_results": {"notes": ["The forces are those of the antiferromagnetic state that was calculated, at 0 K. Its spins or orbitals then have less symmetry than the crystal, so the fit averages the force constants over their domains, and misses the harmonic forces by 1.5%. Heat that the spins carry is left out, and so is their scattering of phonons. That scattering would lower the lattice's part, above all where the spins are disordered. In our test at 300 K, MnF₂, MnO and MnTe, and NiO and Fe₂O₃ with a U, came out at 0.7 to 1.4 times their measured conductivities, but Cr₂O₃ at 3.4 times.", "The conductivity would be 4% higher without four-phonon scattering, and unchanged in the relaxation-time approximation.", "Our own correction for the longest sound waves, which phono3py's mesh samples poorly, gives 11% of the conductivity.", "By the fitted force constants, the lowest optical mode at Γ is 121 cm⁻¹, moving the atoms mostly along c, with 48% of its kinetic energy on Mo, 41% on Hf and 11% on O; and the lowest mode of the waves that double the cell, at q = (1, 0, 1/2), is 47 cm⁻¹, moving the atoms mostly along b, with 82% of its kinetic energy on Hf and 18% on O (10% on O2).", "A separate calculation of its harmonic spectrum, by frozen waves, found no imaginary mode at its own wavevectors.", "The remaining notes are on the crystal's structure and ground state.", "The crystal's relaxation began in space group Cmmm with 6 atoms in the primitive cell, and didn't keep that symmetry.", "A U works against bonds between atoms of Mo or W, and favours moments in their place: in our tests with r²SCAN, it removed the pairs of MoO₂'s measured structure, and took the real La₂Mo₂O₇ from 9 to 67 meV per atom above the hull. Here such atoms have moments and lie near enough to bond, so those moments, the structure and any gap may be false, and the crystal may seem more stable than it is."]}, "run_times": {"this_property": ["Drawing of randomly displaced supercells: 2 s on 4 vCPUs (Intel Xeon).", "r²SCAN+U single point, 122 runs (spin-polarised): from 18 s (36 atoms, 12 k-points) to 1.9 min (60 atoms, 3×3×3 k-mesh) on 16 vCPUs (AMD EPYC), summing to 87 min.", "PBEsol+U single point, 4 runs (12 atoms, spin-polarised): from 9 s (32 k-points, light settings) to 17 s (70 k-points) on 4 vCPUs (AMD EPYC), summing to 50 s.", "PBEsol+U search for the lowest filling of the orbitals, 2 runs (12 atoms, 18 k-points, spin-polarised, light settings): 5 to 25 s each on 4 vCPUs (AMD EPYC).", "PBEsol+U relaxation, 2 runs (12 atoms, spin-polarised): 18 s (70 k-points, 8 steps) and 22 s (256 k-points, 2 steps) on 16 vCPUs (AMD EPYC).", "PBEsol+U single point with band energies, 3 runs (12 atoms, 256 k-points, spin-polarised): from 16 s (bands at 30 k-points) to 27 s (bands at 213 k-points) on 16 vCPUs (AMD EPYC), summing to 64 s.", "PBEsol+U DFPT permittivity and Born charges with their ground state (12 atoms, 96 k-points, 384-point k-mesh for the field's response in a reduced basis, spin-polarised): 3.8 min on 16 vCPUs (AMD EPYC).", "phono3py and FourPhonon, phonon Boltzmann transport with three-phonon scattering and randomly sampled four-phonon processes, after a fit of force constants to given forces (6 atoms, 1,666 three-phonon q-points): 13 min on 16 vCPUs (AMD EPYC).", "Together these used 28 vCPU-hours."]}}